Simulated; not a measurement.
{"material": "rutile TiO₂ with 1 Ge for Ti in 8 formula units, as a (101) film clamped to the lattice of MoO₂", "wanted": "its permittivity, soft modes and gap, as a capacitor's dielectric", "series": ["rutile TiO₂ with 1 M for Ti in 8 formula units, as a (101) film clamped to the lattice of MoO₂: M changes", "rutile TiO₂ with 1 Ge for Ti in 8 formula units, as a (hkl) film clamped to the lattice of MoO₂: the film's plane changes", "rutile TiO₂ with 1 Ge for Ti in 8 formula units, as a (101) film clamped to the lattice of an electrode: the electrode changes"], "method": "Plane-wave PAW DFT in VASP 6.6.1 (a patched build, r10), at 0 K and without spin, in a neutral periodic cell, Ti₇GeO₁₆. It has a cutoff of 600 eV, mostly the GW potentials, a correction for Pulay stress, and 16 k-points, moved a quarter of a step off Γ. The learned potential PET-MAD searched for distortions from 33 shaken starts, and PBEsol relaxed its lowest 3 minima and went on from the lowest. Each functional relaxed the atoms and the lattice itself, and went on downhill wherever a vibration at Γ was unstable, alone or with a strain, whose stiffness was taken from the learned potential. So only distortions with this cell's period were tried. The film is a bulk cell with no surfaces, which can stretch and shear out of its plane. Its strain is counted from the stress-free cell's lattice in the same functional, with the shear that its dopants' order gives it, and is positive in tension. The electrode gives only its lattice, which is relaxed in that functional without spin, in a cell that lets its Mo atoms pair. The misfit is between the two crystals' lattices, each averaged to its ideal phase's symmetry. Force constants are by central differences: along all 69 directions in PBEsol, and along the soft and polar ones (11 in r²SCAN+rVV10 and 12 in the LDA) in the others, with PBEsol's between the rest. Optical permittivities and Born charges are by perturbation theory, which VASP doesn't have for meta-GGAs. So each permittivity that is labelled r²SCAN+rVV10 has that functional's structure and forces, but PBEsol's optical part and Born charges on that structure. For fields of 1 MV/cm, the atoms are relaxed at fixed strain under the field's forces on their zero-field Born charges, with the symmetry that the field leaves. Gaps are on a finer mesh through Γ. A hybrid's is for the r²SCAN+rVV10 structure, as PBEsol's gap there plus the hybrid's change from it on a coarse mesh. The dielectric-dependent hybrid is PBE0 with its share of exact exchange set to 1 over PBEsol's mean optical permittivity there. In r²SCAN+rVV10 the force on an atom of Ge has a numerical ripple as it crosses the real-space grid. That was measured by sliding the whole crystal rigidly, at one k-point, and taken off the force constants, though some of it remains in the structure and in the values in a field. ", "definitions": "Permittivities are relative and at fixed strain, for one domain with classical ions at 0 K, and have no part from moving walls, hopping defects or carriers. a, b and c are the conventional axes of the ideal rutile structure, as this cell deforms them. Where it shears them, values along a, b and c are along the three perpendicular directions that lie nearest to them. A mean is a third of the trace. A numerical range is for every force constant being 0.1 eV/Å² stiffer or softer, and a permittivity is given as over a value where a direction that carries a dipole is too flat to resolve. The permittivity between two fields is the change in electric displacement over the change in field, each applied to the relaxed cell. An axis's soft mode is the lowest transverse vibration that gives at least a tenth of the ions' permittivity along it, or else the one that gives most. Where several give about a tenth, a slight change in the forces can change which that is. Even with no strain, a film's plane can split equal vibrations, and so their share. A negative frequency is an imaginary one. A polar distortion is one that allows a polarisation which the ions on their ideal sites wouldn't, and may be only a dopant's off-centring. Shifts are from the nearest ideal sites, less the anions' mean shift. Their polarisation has no part from the electrons, and includes that of the atoms that move around a dopant or vacancy, which isn't ferroelectricity. Space groups hold within 0.012 Å, and coordinations are Hoppe's effective ones. A cell's framework is the bonds of the cations on Ti's sites, up to 1.3 times each one's mean length. The cell counts as its phase while it keeps most of the ideal framework's bonds, gains few others, and keeps roughly its shape, so it may be tilted, distorted, or rebuilt around a dopant.", "known_errors": ["Against measurements, where the first method is judged by marks that were set beforehand. In these checks alone, a cell with any polar distortion counts as having a 1/ε of 0, since none of the measured crystals is ferroelectric.", "1/ε of rutile, anatase, SnO₂ and GeO₂ at room temperature, in r²SCAN+rVV10, PBEsol and the LDA: 7 values are off by a mean 27%, 31% and 21%, or with signs −23%, −31% and −19% (mark 20%). That misses.", "1/ε of rutile, titanates and BaZrO₃ under 50 K, in r²SCAN+rVV10, PBEsol and the LDA: 6 values are off by a mean 32%, 49% and 31%, or with signs −27%, −49% and −2.7% (mark 20%). That misses.", "1/ε between undoped oxides or their axes, in r²SCAN+rVV10, PBEsol and the LDA: 20 changes are off by 23%, 24% and 26% of their mean size (mark 50%); the sign is right in 20, 20 and 20 of 20 (mark 80%). That passes. Scored again afterwards, with each polar cell's own permittivity: 20 changes are off by 24%, 26% and 26% of their mean size; the sign is right in 20, 19 and 20 of 20.", "1/ε with doping or alloying, in rutile, perovskites and MgO, where Al in rutile has only a sign, in r²SCAN+rVV10, PBEsol and the LDA: 7 changes are off by 132%, 122% and 136% of their mean size (mark 50%); the sign is right in 8, 5 and 7 of 10 (mark 80%). That misses. Scored again afterwards, with each polar cell's own permittivity: 7 changes are off by 62%, 72% and 63% of their mean size; the sign is right in 8, 6 and 7 of 10.", "Anatase's soft mode under strain, with no measurement on strained rutile, in r²SCAN+rVV10, PBEsol and the LDA: 3 changes are off by 113%, 121% and 62% of their mean size (mark 50%); the sign is right in 3, 3 and 3 of 3 (mark 100%). That misses.", "SrTiO₃'s permittivity between ±1 MV/cm at room temperature, from a fit that is probably extrapolated, and which of two directions in rutile a field lowers more, in r²SCAN+rVV10, PBEsol and the LDA: 1 value is off by 39%, 54% and 17%, or with signs 39%, 54% and 17% (mark 30%); the sign is right in 1, 1 and 1 of 1 (mark 100%). That misses.", "Undoped oxides' soft modes at room temperature, in r²SCAN+rVV10, PBEsol and the LDA: 11 values are off by a mean 17%, 27% and 15%, or with signs −14%, −27% and −9% (mark 15%). That misses.", "Lattice constants from rutile to RuO₂, IrO₂ and SnO₂, in r²SCAN+rVV10, PBEsol and the LDA: 6 changes are off by 10%, 17% and 16% of their mean size (mark 20%); the sign is right in 6, 6 and 6 of 6 (mark 100%). That passes.", "Undoped oxides' lattice constants at room temperature, in r²SCAN+rVV10, PBEsol and the LDA: 12 values are off by a mean 0.2%, 0.3% and 1.2%, or with signs −0.2%, −0.3% and −1.2% (mark 0.5%). That passes.", "Undoped oxides' optical permittivity, which for the first method is PBEsol's on its structure, in r²SCAN+rVV10, PBEsol and the LDA: 7 values are off by a mean 15%, 16% and 15%, or with signs 15%, 16% and 15% (mark 10%). That misses.", "Undoped oxides' gaps, mostly optical ones, in HSE06, the dielectric-dependent hybrid, r²SCAN+rVV10, PBEsol and the LDA: 18 values are off by a mean 8%, 6%, 29%, 42% and 40%, or with signs −2.6%, 3.0%, −29%, −42% and −40% (mark 10%); 11 changes are off by 38%, 20%, 38%, 48% and 43% of their mean size (mark 50%); the sign is right in 10, 11, 10, 9 and 10 of 11 (mark 80%). That passes.", "Undoped rutile TiO₂ is much too soft here. Its permittivity in r²SCAN+rVV10 is about 270 along a and 440 along c, against a measured 90 and 167 at room temperature, and 115 and 251 at 4 K (Samara and Peercy). So it probably turns polar too readily with strain or dopants. In PBEsol even the stress-free crystal distorts, by its vibration at (½, ½, ¼), which the real one doesn't.", "A ferroelectric cell's permittivity is that of one frozen domain. So a dopant or strain that makes it more polar can lower it here, and yet raise it at room temperature, by bringing the Curie point nearer. No such permittivity has a check against measurements.", "A finer k-mesh moved a soft mode's force constant by up to 0.1 eV/Å² in rutile, anatase and SrTiO₃, which is about 3% of a permittivity of 100, and 30% of one of 1,000. Equivalent axes can differ by as much. Four cases were repeated whole on finer meshes, which moved their gaps by under 1%.", "In the first 63 repeats in Quantum ESPRESSO, with other potentials, PBEsol's 1/ε differed by a median 3%. Soft crystals differed more: KTaO₃'s permittivity was about 330 here and 2,500 there, and BaO's 109 and 75.", "A doped cell is one arrangement, and not an average over them. So the arrangement, and the cell's shape, can decide the sign of a change, and of a trend with the share.", "The learned potential slightly favours polar forms. Of the first 135 cells that were searched again from another seed, two ended lower, by 1 and 4 meV per formula unit. "], "doubts": ["Some of these results are doubtful; see the notes after them."], "static_permittivity_normal_to_the_film": {"r²SCAN+rVV10": 88.7, "PBEsol": 93.8, "LDA": 106}, "static_permittivity_along_a_b_c": {"r²SCAN+rVV10": [90.0, 94.2, 120], "PBEsol": [81.8, 85.3, 122], "LDA": [110, 128, 169]}, "mean_static_permittivity": {"r²SCAN+rVV10": 101, "PBEsol": 96.2, "LDA": 136}, "principal_static_permittivities": {"r²SCAN+rVV10": [59.4, 99.3, 145], "PBEsol": [56.0, 99.9, 133], "LDA": [60.3, 116, 230]}, "optical_permittivity_along_a_b_c": {"PBEsol on the r²SCAN+rVV10 structure": [5.9, 6.18, 7.86], "PBEsol": [5.83, 6.09, 7.79], "LDA": [6.04, 6.34, 8.0]}, "normal to the film": {"static_permittivity's_numerical_range": {"r²SCAN+rVV10": [85.7, 92.1], "PBEsol": [90.4, 97.6], "LDA": [102, 111]}, "permittivity_between_fields_of_±1_MV_per_cm": {"r²SCAN+rVV10": 87.9, "PBEsol": 93.7, "LDA": 107}, "polarisation_gained_in_each_field_uC_per_cm2": {"r²SCAN+rVV10": [7.75, 7.65], "PBEsol": [8.17, 8.24], "LDA": [9.81, 8.99]}, "energy_stored_in_each_field_J_per_cm3": {"r²SCAN+rVV10": [3.85, 3.75], "PBEsol": [4.05, 4.1], "LDA": [4.98, 4.41]}}, "soft_mode_along_a_b_c_per_cm": {"r²SCAN+rVV10": [54, 98, 111], "PBEsol": [83, 101, 110], "LDA": [47, 47, 75]}, "its_share_of_the_ions'_permittivity": {"r²SCAN+rVV10": [0.11, 0.51, 0.42], "PBEsol": [0.37, 0.47, 0.46], "LDA": [0.11, 0.16, 0.21]}, "the_cell's_lowest_and_highest_optical_vibration_per_cm": {"PBEsol": [60, 759]}, "gap_eV": {"r²SCAN+rVV10": 2.48, "PBEsol": 2.14, "LDA": 2.05, "HSE06": 3.7, "dielectric-dependent hybrid": 3.51}, "dielectric-dependent_hybrid's_share_of_exact_exchange": 0.15, "space_group": {"r²SCAN+rVV10": "P1, with a polar distortion", "PBEsol": "P1, with a polar distortion", "LDA": "P1, with a polar distortion"}, "a_b_c_A": {"r²SCAN+rVV10": [4.63, 4.848, 2.912], "PBEsol": [4.643, 4.846, 2.905], "LDA": [4.587, 4.814, 2.884]}, "angles_deg": {"r²SCAN+rVV10": [90.0, 92.8, 89.8], "PBEsol": [90.0, 92.6, 89.7], "LDA": [89.9, 93.1, 89.8]}, "volume_per_formula_unit_A3": {"r²SCAN+rVV10": 32.65, "PBEsol": 32.64, "LDA": 31.8}, "mean_polar_shift_of_Ti_along_a_b_c_A": {"r²SCAN+rVV10": [-0.016, 0.028, -0.002], "PBEsol": [-0.018, 0.028, -0.002], "LDA": [-0.017, 0.024, 0.001]}, "polarisation_of_the_ions'_shifts_by_formal_charges_uC_per_cm2": {"r²SCAN+rVV10": 2.9, "PBEsol": 2.9, "LDA": 3.6}, "as_a_film": {"normal_along_a_b_c": [0.54, 0.0, 0.84], "electrode's_a_c_A": {"r²SCAN+rVV10": [4.848, 2.781], "PBEsol": [4.846, 2.773], "LDA": [4.814, 2.758]}, "strain_of_a_c_that_sets_the_plane_percent": {"r²SCAN+rVV10": [6.22, -5.57], "PBEsol": [5.89, -5.55], "LDA": [6.21, -5.42]}, "mean_stress_in_the_plane_GPa": {"r²SCAN+rVV10": 11.6, "PBEsol": 9.7, "LDA": 12.6}, "energy_over_the_stress-free_cell_meV_per_formula_unit": {"r²SCAN+rVV10": 125.0, "PBEsol": 99.7, "LDA": 127.9}}, "what_explains_them_in_r²SCAN+rVV10": {"by_element": {"Ti": {"mean_bond_A": 1.947, "shortest_bond_A": 1.845, "coordination": 5.3, "largest_shift_A": 0.21, "mean_PBEsol_born_charge_along_a_b_c_e": [4.99, 5.35, 7.18]}, "Ge": {"mean_bond_A": 1.904, "shortest_bond_A": 1.875, "coordination": 5.5, "largest_shift_A": 0.11, "mean_PBEsol_born_charge_along_a_b_c_e": [4.74, 4.68, 5.43]}, "O": {"largest_shift_A": 0.13, "mean_PBEsol_born_charge_along_a_b_c_e": [-2.48, -2.63, -3.48]}}, "framework's_bonds": {"ideal": 48, "lost": 0, "new": 0}, "valence_edge": {"over_the_mean_potential_at_the_oxygen_cores_eV": 122.63, "elements'_shares": {"O": 0.95, "Ti": 0.05}}, "conduction_edge": {"over_the_mean_potential_at_the_oxygen_cores_eV": 125.11, "elements'_shares": {"Ti": 0.93, "O": 0.05}}}, "changes": {"from": "rutile TiO₂ with 1 Ge for Ti in 8 formula units, stress-free", "1000 over the mean static permittivity": {"r²SCAN+rVV10": 2.6, "PBEsol": 4.2, "LDA": 0.0, "methods_agree_on_the_sign": "too close to tell"}, "the gap, in eV": {"r²SCAN+rVV10": 0.25, "PBEsol": 0.27, "LDA": 0.25, "HSE06": 0.24, "dielectric-dependent hybrid": 0.38, "methods_agree_on_the_sign": "yes"}}, "r²SCAN+rVV10_structure": {"cell_A": [[4.637, 4.86, 0.12], [4.621, -4.836, 0.124], [-4.189, -0.018, -5.93]], "fractional_positions": {"Ti": "0.3981 0.8932 0.7514; 0.8511 0.3537 0.7492; 0.2319 0.2679 0.5009; 0.6295 0.1056 0.2515; 0.0254 0.9965 0.9999; 0.7732 0.7319 0.4968; 0.4728 0.4991 0.0024", "Ge": "0.1233 0.6424 0.2495", "O": "0.3702 0.1867 0.7571; 0.3777 0.5653 0.7459; 0.0536 0.7390 0.4922; 0.4263 0.7542 0.4867; 0.1314 0.3150 0.2454; 0.1177 0.9302 0.2513; 0.1959 0.5134 0.0086; 0.8802 0.0669 0.7463; 0.8720 0.6861 0.7539; 0.5600 0.2433 0.5043; 0.9410 0.2557 0.4979; 0.6195 0.4354 0.2536; 0.3087 0.9927 0.0011; 0.6886 0.0066 0.9946; 0.6295 0.8192 0.2467; 0.8224 0.5000 0.0131"}}, "notes_on_the_results": {"doubts": ["In r²SCAN+rVV10, PBEsol and the LDA the cell is polar, so its permittivity may be a frozen ferroelectric's, and far from that at room temperature."]}, "run_times": ["a search with the learned potential PET-MAD, 3 runs (12 to 24 atoms): 35 to 141 s each on 16 vCPUs (AMD EPYC, Intel Xeon).", "PBEsol relaxation in VASP, 8 runs (12 to 24 atoms): 153 to 512 s each on 16 vCPUs (AMD EPYC, Intel Xeon).", "PBEsol forces on displaced atoms in VASP, 16 runs (24 atoms): 697 to 1,316 s each on 16 vCPUs (AMD EPYC, Intel Xeon).", "r²SCAN+rVV10 relaxation in VASP, 4 runs (12 to 24 atoms): 631 to 2,184 s each on 16 vCPUs (AMD EPYC, Intel Xeon).", "PBEsol permittivity and Born charges by perturbation theory in VASP, 3 runs (24 atoms): 1,101 to 1,400 s each on 16 vCPUs (AMD EPYC).", "r²SCAN+rVV10 forces on displaced atoms in VASP, 10 runs (24 atoms): 444 to 1,144 s each on 16 vCPUs (AMD EPYC, Intel Xeon).", "r²SCAN+rVV10 forces on a crystal that slides across the grid in VASP, 2 runs (24 atoms): 386 to 744 s each on 16 vCPUs (AMD EPYC, Intel Xeon).", "r²SCAN+rVV10 relaxation under constant forces in VASP, 2 runs (24 atoms): 1,615 to 1,734 s each on 16 vCPUs (AMD EPYC).", "r²SCAN+rVV10 levels on a fine mesh in VASP (24 atoms): 520 s on 16 vCPUs (AMD EPYC).", "PBEsol relaxation under constant forces in VASP, 2 runs (24 atoms): 324 to 440 s each on 16 vCPUs (AMD EPYC).", "PBEsol levels on a fine mesh in VASP, 3 runs (24 atoms): 235 to 362 s each on 16 vCPUs (AMD EPYC).", "LDA relaxation in VASP, 3 runs (12 to 24 atoms): 327 to 377 s each on 16 vCPUs (AMD EPYC, Intel Xeon).", "LDA forces on displaced atoms in VASP, 5 runs (24 atoms): 247 to 897 s each on 16 vCPUs (AMD EPYC).", "LDA permittivity and Born charges by perturbation theory in VASP (24 atoms): 914 s on 16 vCPUs (AMD EPYC).", "LDA relaxation under constant forces in VASP, 2 runs (24 atoms): 357 to 579 s each on 16 vCPUs (AMD EPYC).", "LDA levels on a fine mesh in VASP (24 atoms): 291 s on 16 vCPUs (AMD EPYC).", "HSE06 single point in VASP, 2 runs (24 atoms): 470 to 640 s each on 32 vCPUs (AMD EPYC, Intel Xeon).", "dielectric-dependent hybrid single point in VASP (24 atoms): 867 s on 32 vCPUs (AMD EPYC)."]}